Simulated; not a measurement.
{"film": "amorphous In–Ga–Zn oxide (In:Ga:Zn = 1:3:2)", "defect": "one H in an oxygen vacancy", "method": "Plane-wave PAW DFT in VASP 6.6.1, with the potentials In_d, Ga_d_GW, Zn, O and H, at 450 eV, in a periodic amorphous cell of about 72 metal atoms, made self-consistent at the one k-point (¼, ¼, ¼). Each run begins with a rough one in PBEsol, which in a charged cell gives a BRMIX warning, as it starts from neutral atoms. Every run is a single point at a structure that r²SCAN relaxed in our DFT code, in a cell that a learned potential had quenched. A defect's structure is a minimum from a search about one site. It needn't be the lowest there, nor its charge the stable one. The cell has one defect for about 100 O, and a uniform background cancels any charge. Its O are matched to the perfect film's by the least movement, which also names any vacant site, and a distance from the defect is from the nearest of that site and its H. r²SCAN and LAK are meta-GGAs, and HSE06 is a screened hybrid. A quadrupole coupling, as NMR sees it, is C_Q = eQV_zz/h, where V_zz is the largest principal value in size of the electric field gradient at the nucleus, with the atoms at rest and no spin. η is that tensor's asymmetry, from 0 to 1, and near 1 the sign of C_Q means little. Q is 2.85783 for ²H, −25.58 for ¹⁷O, 772 for ¹¹⁵In, 107 for ⁷¹Ga and 122 for ⁶⁷Zn, in mb (Pyykkö, Mol. Phys. 116, 1328, 2018), the last good to 8%. The cores are frozen, so their polarisation is left out. The atoms described are any H, any hydroxyl's O, the nearest metal to any H on metal and, where electrons are trapped, the nearby metal or pair of metals whose spheres gain most s electrons in r²SCAN. Beside an H, those must also match the metals that hold the electrons in our DFT code. If that leaves no O or no metal, the most changed one is added, which is that within 4 Å whose 1s level the defect moves most, up or down. In, Ga and Zn count as bonded to O within 2.65, 2.35 and 2.5 Å, and to H within 2.45, 2.2 and 2.25, and H to O within 1.3.", "film's_making": "The film is modelled by 8 cubic, periodic and stoichiometric cells of 168 atoms, with no surface and no hydrogen of their own. A learned potential cooled each from a melt, at 10 K/ps from 1,900 to 700 K, at no pressure. r²SCAN relaxed the cells to zero pressure, though a cube keeps a shear stress of about 1 GPa, and aged them: it put a vacancy (neutral, and +2) or a proton at each O, or a hydride beside each metal atom, relaxed, undid that and relaxed again, and kept any form that was over 0.04 eV lower with no O–O or metal–metal bond. A wider search can still find lower ones. A sputtered or ALD film isn't made so, and its structure may differ.", "known_errors": "Against PySCF's r²SCAN with all electrons in 11 small molecules, the gradients at In, Ga and Zn were on average 10 to 12% too small with the usual potentials, and 2 to 4% with semicore ones, which free the next s and p shells. With either they were about 4% too small at O, and 3% too large at H. In four cells of amorphous InGaZnO₄, semicore potentials raised In's by 10%, Ga's by 9% and Zn's by 4%. No value here is corrected for that. In five defects' cells with the usual potentials, a cutoff of 600 eV or four k-points moved an element's in r²SCAN by under 1% on average. No larger cell was tried, and no second code has repeated a film.", "lab_check": "Against seven measured couplings of Zn, Ga and O in crystalline oxides and hydroxides, r²SCAN's median miss was 20%, which misses our bar of 15%, LAK's 20% and HSE06's 18%. r²SCAN's were 20 to 26% too small at three Ga, 43% at the one Zn, and up to 17% too large at three O. With semicore potentials, which we tried afterwards, its median miss was 18%. We found none at In or H, or in a film.", "series": "Quadrupole couplings: single H atoms in oxygen vacancies in amorphous In–Ga–Zn oxide (In:Ga:Zn = 1:3:2)", "cell": {"name": "cell 8, site 108", "atoms_with_no_defect": "In12 Ga36 Zn24 O96", "side_Å": 12.84, "film's_density_g/cm³": 5.48}, "charge": "−1", "hydrogen_is": "H on metal", "metals_about_the_vacant_site_in_the_perfect_film": "GaZn3", "atoms_within_4_Å_of_the_defect_or_described_below,_by_their_numbers_in_this_cell,_xyz_in_Å": "the vacant site: -2.07 -1.78 2.39; H 167: 0.00 0.00 0.00; Zn 60: -1.90 -1.85 1.25; Ga 28: 1.12 -0.64 0.92; Ga 46: -2.83 -0.61 3.20; Zn 71: -0.62 1.28 -1.52; O 151: -0.02 -2.35 1.53; Zn 57: -3.08 -3.95 2.32; O 131: 2.57 0.59 0.55; O 99: -0.45 -0.35 -2.64; O 149: -2.40 1.07 -0.74; O 125: -2.12 1.00 2.50; O 117: 0.27 2.77 -0.29; O 88: -1.82 -0.20 4.73; Zn 59: -0.50 -2.32 -1.69; O 77: -1.40 -4.54 3.02; O 155: 2.03 -2.11 -0.11; Ga 19: 0.74 -2.11 3.29; O 104: 1.01 -0.35 2.78; Ga 17: 2.05 2.25 -0.19; O 160: -2.07 -2.19 -0.66; O 147: -4.55 -0.41 3.93; O 95: -0.06 -2.65 4.81; O 100: -3.97 -4.04 0.63; Ga 39: -1.20 -1.55 5.80; Zn 51: -2.98 1.76 0.96; O 84: -2.50 -2.97 5.81; O 130: 2.80 1.80 -1.78; Ga 26: -0.88 1.55 3.81; Ga 36: -0.48 3.58 1.24; O 128: 0.19 2.72 2.70; Zn 61: 3.72 0.11 -1.16; O 85: -4.51 -4.67 3.36; Ga 34: 1.15 -3.68 0.72; Ga 13: -3.50 -3.27 -0.95; In 10: -1.15 -4.57 5.08; O 106: -5.53 -0.47 0.90", "about_this_form": ["A wider search in r²SCAN has since found a lower form at this site and charge.", "Its H is bonded as at charge +1, and metals nearby trap the two further electrons. Except in Ga-rich films with no In, such forms nearly always lie over their site's form at +1 in HSE06, even with the Fermi level at the conduction edge."], "nuclei": [{"nucleus": "²H of atom 167", "is": "an H on metal", "neighbours_(and_how_many_O_each_metal_has)": "Ga at 1.58 Å (4 O), Zn at 2.08 Å (4 O); nearest O at 2.70 and 2.70 Å", "C_Q_MHz": {"r²SCAN": 0.077, "LAK": 0.081, "HSE06": 0.079}, "η": {"r²SCAN": 0.09, "LAK": 0.09, "HSE06": 0.1}}, {"nucleus": "¹⁷O of atom 149", "is": "the most changed O within 4 Å", "neighbours_(and_how_many_O_each_metal_has)": "Ga at 1.81 Å (4 O), Zn at 1.93 Å (4 O), Zn at 1.95 Å (4 O)", "from_the_defect_Å": 2.73, "in_the_perfect_film": "Ga at 1.89 Å (4 O), Zn at 2.00 Å (4 O), Zn at 2.00 Å (4 O), Zn at 2.06 Å (4 O)", "moved_from_there_Å": 0.58, "in_the_perfect_film_in_r²SCAN": {"C_Q_MHz": -2.87, "η": 0.84}, "C_Q_MHz": {"r²SCAN": 5.49, "LAK": 5.12, "HSE06": 5.66}, "η": {"r²SCAN": 0.16, "LAK": 0.16, "HSE06": 0.15}}, {"nucleus": "⁷¹Ga of atom 28", "is": "the nearest metal to an H on metal", "neighbours": "O at 1.89, 1.95, 2.01 and 2.14 Å; H at 1.58 Å; nearest metal Ga at 2.81 Å", "from_the_defect_Å": 1.58, "in_the_perfect_film": "O at 1.89, 1.91, 1.94, 1.96 and 2.08 Å; nearest metal Ga at 2.79 Å", "moved_from_there_Å": 0.41, "in_the_perfect_film_in_r²SCAN": {"C_Q_MHz": 11.0, "η": 0.88}, "C_Q_MHz": {"r²SCAN": -18.8, "LAK": -18.9, "HSE06": -19.3}, "η": {"r²SCAN": 0.38, "LAK": 0.39, "HSE06": 0.38}}, {"nucleus": "⁶⁷Zn of atom 60", "is": "a metal with a share of the trapped electrons", "neighbours": "O at 1.94 and 1.97 Å; nearest metal Ga at 2.49 Å", "from_the_defect_Å": 1.16, "in_the_perfect_film": "O at 1.99, 2.00, 2.04 and 2.14 Å; nearest metal Zn at 2.76 Å", "moved_from_there_Å": 1.14, "s_electrons_gained_in_r²SCAN": 0.14, "in_the_perfect_film_in_r²SCAN": {"C_Q_MHz": 14.5, "η": 0.72}, "C_Q_MHz": {"r²SCAN": 42.4, "LAK": 43.2, "HSE06": 43.6}, "η": {"r²SCAN": 0.4, "LAK": 0.41, "HSE06": 0.44}}, {"nucleus": "⁷¹Ga of atom 46", "is": "a metal with a share of the trapped electrons", "neighbours": "O at 1.88, 1.88 and 1.90 Å; nearest metal Zn at 2.49 Å", "from_the_defect_Å": 1.61, "in_the_perfect_film": "O at 1.81, 1.84, 1.84 and 1.92 Å; nearest metal Ga at 3.01 Å", "moved_from_there_Å": 0.45, "s_electrons_gained_in_r²SCAN": 0.07, "in_the_perfect_film_in_r²SCAN": {"C_Q_MHz": 13.2, "η": 0.27}, "C_Q_MHz": {"r²SCAN": 17.2, "LAK": 17.7, "HSE06": 17.9}, "η": {"r²SCAN": 0.86, "LAK": 0.92, "HSE06": 0.87}}], "other_atoms_within_4_Å": {"columns": "the atom (and its neighbours), its distance from the defect in Å, C_Q in MHz in the perfect film in r²SCAN, the same here in r²SCAN, LAK and HSE06, and η here in r²SCAN", "rows": ["Zn 71 (4 O and 1 H, was 4 O) 2.08 -18.1 27.6 28.1 27.8 0.18", "O 151 (Ga3Zn, was GaZn3) 2.30 1.61 1.92 1.79 1.96 0.75", "Zn 57 (3 O, was 4 O) 2.40 24.6 35.9 36.3 36.6 0.39", "O 131 (Ga3Zn) 2.70 2.85 2.94 2.80 3.03 0.32", "O 99 (InZn3) 2.70 -2.66 -1.85 -1.69 -1.94 0.70", "O 125 (Ga2Zn) 2.78 5.99 4.96 4.56 5.21 0.73", "O 117 (Ga2Zn2, was Ga2Zn) 2.80 5.98 -2.94 -2.82 -3.08 0.29", "O 88 (Ga3, was Ga2) 2.83 -4.73 4.17 3.87 4.36 0.52", "Zn 59 (4 O) 2.91 -16.6 48.2 49.0 48.2 0.67", "O 77 (InGaZn) 2.91 4.75 6.29 6.01 6.43 0.21", "O 155 (InGa2Zn) 2.93 2.29 -2.45 -2.37 -2.50 0.74", "Ga 19 (4 O) 2.96 -22.3 22.2 22.3 23.0 0.81", "O 104 (Ga2Zn) 2.98 3.57 3.91 3.70 4.10 0.75", "Ga 17 (4 O) 3.05 -17.7 -18.3 -18.3 -18.9 0.54", "O 160 (GaZn2, was GaZn3) 3.08 3.67 6.10 5.76 6.24 0.14", "O 147 (Ga2Zn) 3.23 5.65 -5.44 -5.12 -5.64 0.95", "O 95 (InGa2) 3.26 4.63 5.56 5.25 5.72 0.57", "O 100 (GaZn2) 3.44 4.92 5.23 4.81 5.43 0.36", "Ga 39 (4 O) 3.52 20.5 20.4 20.6 21.2 0.55", "Zn 51 (4 O) 3.59 6.9 14.8 15.1 15.0 0.64", "O 84 (InGa2) 3.65 5.37 5.64 5.25 5.87 0.45", "O 130 (InGaZn) 3.77 4.36 4.33 3.98 4.57 0.26", "Ga 26 (5 O, was 4 O) 3.80 -16.5 -22.7 -23.0 -23.6 0.50", "Ga 36 (4 O) 3.82 11.3 -14.2 -14.2 -15.0 0.98", "O 128 (Ga2Zn) 3.83 4.99 5.22 4.84 5.43 0.29", "Zn 61 (5 O) 3.90 28.1 28.2 28.9 28.3 0.56", "O 85 (InZn2) 3.91 5.43 5.04 4.77 5.20 0.75", "Ga 34 (5 O) 3.92 6.5 -11.7 -11.8 -12.0 0.64", "Ga 13 (4 O) 3.93 -16.2 14.1 14.0 14.7 0.82", "In 10 (6 O) 3.98 -300 -343 -340 -363 0.49", "O 106 (Ga2Zn) 3.99 3.40 4.27 4.00 4.40 0.22"]}, "run_times": ["r²SCAN ground state, with core levels and field gradients, in VASP, 2 runs (168 atoms): 627 to 898 s each on 16 vCPUs (Intel Xeon).", "LAK ground state, with core levels and field gradients, in VASP (168 atoms): 574 s on 16 vCPUs (Intel Xeon).", "HSE06 ground state, with core levels and field gradients, in VASP (168 atoms): 3,159 s on 16 vCPUs (AMD EPYC)."]}